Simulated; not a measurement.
{"property": "how strain changes a hop's barrier", "host": "diamond", "formula": "C", "defect": "N on a site of C paired with a vacancy of C", "symbol": "N_C–v_C", "method": "Plane-wave PAW DFT, in a supercell of 256 sites with one k-point away from Γ, Gaussian smearing of 0.01 eV and no symmetry, at 0 K and without vibrations, dispersion or spin–orbit coupling. The starts are the lowest form and the highest saddle of the lowest path for long-range travel that a search with elastic bands had found in r²SCAN, without strain and with an older build. That path keeps the vacancy within 3.0 Å of the guest. r²SCAN relaxed the atoms to 0.005 eV/Å without strain, and to 0.01 at each strain of the series. The saddle, to twice those forces, came from a minimum-mode search that tested its curvature and order once but not its ends, and was mostly followed by relaxations across that mode and our own Newton steps along it. HSE06 and PBEsol each moved the atoms again, without strain. Each method has its own lattice and elastic constants, and its cutoff's middle is 570 eV in r²SCAN, 510 eV in HSE06 and 510 eV in PBEsol. Each relaxed cell was searched for lower electronic states, with an open shell's net spin held. A strained one starts from the unstrained structure and magnetic order, so another form may come lower under strain. Dipoles come from the stress less the perfect supercell's, averaged over the defect's own symmetry.", "known_error": "This kind missed its check against measurements. The main methods missed five measured migration volumes, all small, by 93% of their mean size on average. Only one was in a host with a gap, germanium, where r²SCAN has the right sign but over twice the size. No saddle's anisotropy was checked. A migration volume can depend on the supercell's size, mostly in oxides and Ge. In r²SCAN a larger supercell changed 13 of 77 migration volumes by over 10% and 0.5 Å³, with a median of 19% among those. Ten of them were among the 32 in oxides, and two among the five in Ge.", "definitions": "Strain and stress are positive in tension. The conventional cell's a lies along x and its b in the plane of x and y, and tensors are listed as xx, yy, zz, yz, xz and xy. The elastic dipole is minus the formation energy's slope in the strain, with the atoms' chemical potentials fixed. The relaxation volume is that energy's slope in the pressure, where 1 Å³ is 6.24 meV/GPa. It's the crystal's change of volume at a fixed number of sites. An atom's listed neighbours are only its nearest, and may leave out bonds that are over about a tenth longer. So these volumes and the series leave out the new site that a vacancy's atom may take elsewhere, which its formation volume and enthalpy would include. The barrier is the saddle's energy over the lowest form's, which needn't lie beside it, and leaves out the defect's formation. The migration dipole is the saddle's less the mean over the lowest form's orientations, and a positive migration volume means that pressure raises the barrier. Under biaxial strain the crystal is a film on the named plane with a free face, and under uniaxial stress a bar along the named direction with free sides, both by linear elasticity. Slopes are for the printed orientation under each equivalent plane or direction. The series takes at each sign the one that lowers the energy most, as if the defect could turn, and does so for the form and the saddle separately, so it gives the easiest copy of this hop, which needn't be enough for long-range travel. The barrier's slopes hold only while a strain splits the lowest form's orientations by less than kT.", "notes": ["This charge needn't be the stable one at a given Fermi level."], "host_crystal": {"space_group": "Fd-3m", "a_b_c_Å": {"r²SCAN": [3.56, 3.56, 3.56], "HSE06": [3.546, 3.546, 3.546], "PBEsol": [3.554, 3.554, 3.554]}, "volume_per_atom_Å3": {"r²SCAN": 5.64, "HSE06": 5.57, "PBEsol": 5.61}, "bulk_modulus_GPa": {"r²SCAN": 451, "HSE06": 470, "PBEsol": 450}, "elastic_constants_in_r²SCAN_GPa": {"C11": 1114, "C12": 120, "C44": 588}, "band_gap_eV": {"r²SCAN": 4.36, "HSE06": 5.33, "PBEsol": 4.03}, "gap_under_pressure_meV_per_GPa": {"r²SCAN": 5.2, "HSE06": 5.3, "PBEsol": 5.0}}, "lowest_form": {"charge": 0, "net_spin_μB": 1, "structure_in_r²SCAN": {"point_group_within_0.04_Å": "m", "in_words": "One N has 3 C at 1.48 Å, and lies on a site of C, which in the perfect crystal has 4 neighbours at a mean 1.54 Å. A site of C, which in the perfect crystal has 4 neighbours at a mean 1.54 Å, is empty, with 3 C at 1.64 to 1.67 Å and 1 N at 1.66 Å from its middle. The largest moments, in μB, are 0.51 on C, 0.51 on C and -0.41 on C.", "nearest_atoms_Å": ["N 0.48 0.48 0.48", "C 1.30 1.30 -0.44", "C 1.30 -0.44 1.30", "C -0.44 1.30 1.30", "C -1.44 0.44 -1.44", "C 0.47 -1.43 -1.47", "C -1.47 -1.43 0.47"]}, "Bader_charges_and_volumes_in_r²SCAN": "N -0.99 e and 8.1 Å³", "elastic_dipole_eV": {"r²SCAN": [2.2, -3.1, 2.2, 4.8, 2.0, 4.8], "HSE06": [2.2, -3.4, 2.2, 5.3, 2.1, 5.3], "PBEsol": [1.4, -5.9, 1.4, 6.5, 2.3, 6.5]}, "relaxation_volume_Å3": {"r²SCAN": 0.1, "HSE06": 0.1, "PBEsol": -0.4}}, "saddle": {"charge": 0, "net_spin_μB": 1, "structure_in_r²SCAN": {"point_group_within_0.04_Å": "1", "in_words": "One N has 4 C at 1.49 to 1.57 Å, and lies on a site of C, which in the perfect crystal has 4 neighbours at a mean 1.54 Å. One C lies between the sites, with 3 C at 1.68 to 1.79 Å. A site of C, which in the perfect crystal has 4 neighbours at a mean 1.54 Å, is empty, with 3 C at 1.51 to 1.61 Å from its middle. A site of C, which in the perfect crystal has 4 neighbours at a mean 1.54 Å, is empty, with 2 C at 1.50 to 1.53 Å and 1 C at 1.68 Å from its middle. The largest moments, in μB, are 0.43 on C and 0.23 on C.", "nearest_atoms_Å": ["N -1.68 -0.42 -1.05", "C 0.54 0.30 0.44", "C -0.80 -1.28 -0.22", "C -0.66 0.62 1.57", "C 0.04 1.32 -0.94", "C -2.57 -1.28 -1.95", "C 1.82 1.33 0.86", "C -0.78 0.49 -1.91", "C -2.55 0.51 -0.14", "C 1.12 -1.25 1.65", "C 1.97 -0.49 -1.09"]}, "Bader_charges_and_volumes_in_r²SCAN": "N -0.94 e and 6.8 Å³; C +0.04 e and 6.9 Å³", "elastic_dipole_eV": {"r²SCAN": [-4.2, -6.6, -3.8, 16.9, 13.1, -10.2], "HSE06": [-4.8, -7.7, -5.8, 18.3, 13.4, -9.2], "PBEsol": [-6.1, -8.1, -5.0, 16.0, 13.0, -9.1]}, "relaxation_volume_Å3": {"r²SCAN": -1.7, "HSE06": -2.1, "PBEsol": -2.3}}, "hop": {"largest_moves_between_its_ends": "C by (1.0, 1.0, -1.0) Å", "barrier_eV": {"r²SCAN": 5.66, "HSE06": 5.68, "PBEsol": 5.01}, "migration_dipole_eV": {"r²SCAN": [-4.6, -7.0, -4.2, 16.9, 13.1, -10.2], "HSE06": [-5.1, -8.0, -6.1, 18.3, 13.4, -9.2], "PBEsol": [-5.1, -7.1, -4.0, 16.0, 13.0, -9.1]}, "migration_volume_Å3": {"r²SCAN": -1.9, "HSE06": -2.2, "PBEsol": -1.9}, "slopes_of_the_barrier": {"meV_per_%_of_biaxial_strain": {"(0 0 1)": {"r²SCAN": 108, "HSE06": 117, "PBEsol": 112}, "(0 1 0)": {"r²SCAN": 73, "HSE06": 93, "PBEsol": 72}, "(1 0 0)": {"r²SCAN": 103, "HSE06": 129, "PBEsol": 98}}, "meV_per_%_of_strain_under_uniaxial_stress": {"[1 1 0]": {"r²SCAN": 156, "HSE06": 151, "PBEsol": 147}, "[1 -1 0]": {"r²SCAN": -50, "HSE06": -35, "PBEsol": -37}, "[1 0 -1]": {"r²SCAN": 169, "HSE06": 181, "PBEsol": 167}, "[0 1 1]": {"r²SCAN": -121, "HSE06": -121, "PBEsol": -113}, "[1 0 1]": {"r²SCAN": -97, "HSE06": -89, "PBEsol": -96}, "[0 1 -1]": {"r²SCAN": 222, "HSE06": 249, "PBEsol": 210}}}, "classical_rates_with_an_assumed_prefactor_of_1e13_per_s": {"at_400_°C": {"log10_of_hops_per_s": {"r²SCAN": -29.4, "HSE06": -29.5, "PBEsol": -24.5}, "factor_at_1_GPa_of_pressure": {"r²SCAN": 1.2, "HSE06": 1.3, "PBEsol": 1.2}, "range_of_the_methods_in_decades": 5.1}, "at_1000_°C": {"log10_of_hops_per_s": {"r²SCAN": -9.4, "HSE06": -9.5, "PBEsol": -6.8}, "factor_at_1_GPa_of_pressure": {"r²SCAN": 1.1, "HSE06": 1.1, "PBEsol": 1.1}, "range_of_the_methods_in_decades": 2.7}}}, "agreement_of_the_methods": "Each of the defect's volumes and slopes has 3 methods. Of the 11 that aren't close to zero, they agree on every sign, and their range is a median 14% of the largest size.", "series_in_r²SCAN": {"hydrostatic_pressure": {"volume_change_%": [-1.5, 0.0, 1.5], "pressure_GPa": [6.98, 0.0, -6.57], "lowest_form": {"change_in_formation_energy_meV": [1, 0, -12], "mean_distance_from_N_to_its_3_nearest_C_Å": [1.475, 1.482, 1.488], "mean_distance_from_an_empty_site_of_C_to_its_neighbours_Å": [1.644, 1.661, 1.677]}, "saddle": {"change_in_formation_energy_meV": [-81, 0, 65], "mean_distance_from_N_to_its_4_nearest_C_Å": [1.524, 1.532, 1.541], "mean_distance_from_an_empty_site_of_C_to_its_neighbours_less_any_that_has_left_its_site_Å": [1.558, 1.57, 1.583]}, "barrier_eV": [5.579, 5.661, 5.738]}, "biaxial_strain_on_(0 0 1)_unless_another_is_named": {"strain_%": [-2.0, -1.0, 0.0, 1.0, 2.0], "stress_GPa": [-26.09, -12.55, 0.0, 11.63, 22.39], "volume_change_per_unit_strain": 1.78, "lowest_form": {"plane": ["(0 0 1)", "(0 0 1)", null, "(0 1 0)", "(0 1 0)"], "change_in_formation_energy_meV": [-142, -41, 0, -65, -158], "mean_distance_from_N_to_its_3_nearest_C_Å": [1.466, 1.474, 1.482, 1.489, 1.497], "mean_distance_from_an_empty_site_of_C_to_its_neighbours_Å": [1.616, 1.64, 1.661, 1.679, 1.697]}, "saddle": {"plane": ["(0 0 1)", "(0 0 1)", null, "(0 1 0)", "(0 1 0)"], "change_in_formation_energy_meV": [-300, -124, 0, 51, 73], "mean_distance_from_N_to_its_4_nearest_C_Å": [1.514, 1.523, 1.532, 1.541, 1.551], "mean_distance_from_an_empty_site_of_C_to_its_neighbours_less_any_that_has_left_its_site_Å": [1.538, 1.554, 1.57, 1.585, 1.601]}, "barrier_eV": [5.503, 5.577, 5.661, 5.776, 5.891]}, "uniaxial_stress_along_[1 1 0]_unless_another_is_named": {"strain_%": [-1.0, 0.0, 1.0], "stress_GPa": [-12.31, 0.0, 11.54], "volume_change_per_unit_strain": 0.88, "lowest_form": {"direction": ["[1 -1 0]", null, "[1 0 1]"], "change_in_formation_energy_meV": [-74, 0, -51], "mean_distance_from_N_to_its_3_nearest_C_Å": [1.475, 1.482, 1.483], "mean_distance_from_an_empty_site_of_C_to_its_neighbours_Å": [1.648, 1.661, 1.669]}, "saddle": {"direction": ["[0 1 -1]", null, "[0 1 1]"], "change_in_formation_energy_meV": [-238, 0, -136], "mean_distance_from_N_to_its_4_nearest_C_Å": [1.527, 1.532, 1.538], "mean_distance_from_an_empty_site_of_C_to_its_neighbours_less_any_that_has_left_its_site_Å": [1.565, 1.57, 1.581]}, "barrier_eV": [5.497, 5.661, 5.576]}}, "run_times": ["r²SCAN relaxation and search for lower states of the perfect supercell, in the DFT code (256 atoms): 198 s on 8 vCPUs (AMD EPYC).", "r²SCAN relaxation and search for lower states, in the DFT code (255 atoms): 382 s on 8 vCPUs (AMD EPYC).", "r²SCAN relaxations and searches for lower states under strain of the perfect supercell, in the DFT code, 7 runs (256 atoms): 145 to 320 s each on 8 vCPUs (AMD EPYC, Intel Xeon).", "r²SCAN relaxations and searches for lower states under strain, in the DFT code (255 atoms): 1,831 s on 8 vCPUs (Intel Xeon).", "r²SCAN saddle search and search for lower states, in the DFT code (255 atoms): 1,174 s on 8 vCPUs (AMD EPYC).", "r²SCAN saddle searches and searches for lower states under strain, in the DFT code (255 atoms): 2,185 s on 8 vCPUs (AMD EPYC).", "HSE06 relaxation and search for lower states of the perfect supercell, in the DFT code (256 atoms): 982 s on 8 vCPUs (AMD EPYC).", "HSE06 relaxation and search for lower states, in the DFT code (255 atoms): 2,146 s on 8 vCPUs (AMD EPYC).", "HSE06 saddle search and search for lower states, in the DFT code (255 atoms): 2,360 s on 8 vCPUs (Intel Xeon).", "PBEsol relaxation and search for lower states of the perfect supercell, in the DFT code (256 atoms): 54 s on 8 vCPUs (AMD EPYC).", "PBEsol relaxation and search for lower states, in the DFT code (255 atoms): 265 s on 8 vCPUs (AMD EPYC).", "PBEsol saddle search and search for lower states, in the DFT code (255 atoms): 216 s on 8 vCPUs (AMD EPYC)."]}